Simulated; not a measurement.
{"formula": "Ba5In4Te4S7", "space_group": "Imm2", "property": "relaxed structure and ground state", "method": {"name": "LDA", "program": "dft", "in_general": "The crystal is relaxed with density functional theory in a plane-wave PAW code, using LDA, the local density approximation, with spin. DFT starts from a learned potential's guess (PET-MAD or PET-OMat) where that lies near the starting structure, and from the starting structure too where the guess goes far. A few collinear magnetic orders are tried wherever a moment survives, and the relaxation keeps the starting symmetry unless such an order lowers it. All this is at 0 K, for perfectly ordered crystals, without zero-point energy, spin–orbit coupling, a Hubbard U or long-range dispersion forces.", "caveats": ["Spin–orbit coupling, which is left out, may narrow this gap. In our tests on 257 tellurides, pooled over methods from PBE and r²SCAN to hybrids and G₀W₀, it took 0.2 eV off the gap in the median, and up to 0.6.", "Its PAW files were made for PBE, and in tests two programs' LDA formation energies typically differed by 0.01 eV per atom, and by 0.02 in oxides."]}, "values": {"volume_Å3_per_atom": 29.69, "density_g_per_cm3": 5.26, "formation_energy_eV_per_atom": -1.349, "band_gap_eV": 1.2, "least_direct_gap_eV": 1.2, "magnetic_order": "none"}, "structure": {"cell": {"a": 4.314, "b": 38.201, "c": 7.205}, "sites": [["Ba", "2a", 0, 0, 0], ["Ba", "4d", 0, 0.1134, 0.15], ["Ba", "4d", 0, 0.1846, 0.6483], ["In", "4d", 0, 0.3018, 0.6255], ["In", "4d", 0, 0.4452, 0.0077], ["Te", "4d", 0, 0.0909, 0.6531], ["Te", "4d", 0, 0.2417, 0.0497], ["S", "2b", 0, 0.5, 0.1851], ["S", "4d", 0, 0.3423, 0.8827], ["S", "4d", 0, 0.3487, 0.3927], ["S", "4d", 0, 0.4475, 0.6688]], "relaxed_in": "LDA", "starting_structure": "a measured one from the Crystallography Open Database", "before_relaxation": {"space_group": "Imm2", "cell": {"a": 4.376, "b": 39.11, "c": 7.345}, "sites": [["Ba", "2a", 0, 0, 0], ["Ba", "4d", 0, 0.1141, 0.1521], ["Ba", "4d", 0, 0.1851, 0.652], ["In", "4d", 0, 0.3017, 0.6329], ["In", "4d", 0, 0.4457, 0.0138], ["Te", "4d", 0, 0.0891, 0.6554], ["Te", "4d", 0, 0.2405, 0.0737], ["S", "2b", 0, 0.5, 0.1836], ["S", "4d", 0, 0.3414, 0.8857], ["S", "4d", 0, 0.3464, 0.3995], ["S", "4d", 0, 0.4477, 0.6741]]}}, "measured": ["Measured at an unlisted temperature: a = 4.376 Å, b = 39.110 Å and c = 7.345 Å (Tan et al., Dalton Transactions, 2015; COD 7034476). The relaxed volume is 5.5% smaller. In the measured cell, the relaxed fractional coordinates put every atom within 0.14 Å of its measured place."], "notes_on_the_results": {"notes": ["Relaxed Ba₅In₄Te₄S₇: space group Imm2, 20 atoms in the primitive cell, 29.69 Å³ per atom, 5.26 g/cm³", "Neighbours: Ba1 has 6 S (2 at 3.13 and 4 at 3.19 Å) [BaS₆ trigonal prism]. Ba2 has 6 S (2 at 3.18, 2 at 3.19 and 2 at 3.21 Å) and 2 Te at 3.68 and 3.73 Å. Ba3 has 4 S at 3.06 Å and 4 Te (1 at 3.58 and 3 at 3.62 Å). In1 has 2 S at 2.42 and 2.45 Å (93° apart) and 2 Te at 2.78 Å [InS₂Te₂, with angles of 93, 102, 108 and 122°]. In2 has 2 S at 2.44 and 2.45 Å (119° apart) and 2 Te at 2.76 Å [InS₂Te₂ tetrahedron, angles 103 to 119°]. Te1 and Te2 have 2 In at 2.76 to 2.78 Å (102 to 103° apart) and 3 Ba at 3.58 to 3.73 Å. S1 has 2 In at 2.45 Å (117° apart) and 2 Ba at 3.13 Å. S2, S3 and S4 have 1 In at 2.42 to 2.45 Å and 4 Ba at 3.06 to 3.21 Å. The shortest Ba–In distance is 3.90 Å.", "Formation energy: −1.349 eV per atom, from bcc Ba (space group Im-3m), tetragonal In (space group I4/mmm), trigonal Te (space group P3_121) and orthorhombic S₈ (space group Fddd).", "Magnetism: no moments survive from a start with parallel spins.", "Band gap (LDA): 1.20 eV, direct, at Γ. The valence bands are as high at the zone-boundary point k = (0, 1, 0), to within 0.01 eV. Spin–orbit coupling, which is left out, may narrow this gap. In our tests on 257 tellurides, pooled over methods from PBE and r²SCAN to hybrids and G₀W₀, it took 0.2 eV off the gap in the median, and up to 0.6. Here k is in the reciprocal axes of the conventional cell."]}, "run_times": {"this_calculation": ["LDA single point, 2 runs (20 atoms): 41 s (75 k-points) and 50 s (36 k-points, spin-polarised) on 4 vCPUs (Intel Xeon).", "LDA relaxation (20 atoms, 36 k-points, 7 steps): 23 s on 16 vCPUs (AMD EPYC).", "LDA single point with band energies (20 atoms, 36 k-points, bands at 38 k-points): 18 s on 16 vCPUs (AMD EPYC).", "LDA single point with band energies (20 atoms, 36 k-points, bands at 8 k-points): 38 s on 4 vCPUs (Intel Xeon).", "Together these used 20 vCPU-minutes."]}}